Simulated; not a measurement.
{"formula": "Ba2PdAg3Bi4", "space_group": "P-4m2", "property": "electric field gradients and quadrupole couplings", "method": {"name": "r²SCAN+rVV10", "program": "our DFT code", "known_error": "In our tests on 74 crystals, 83 quadrupole couplings of various elements lay typically 10% from the measured ones, and within 25% four times in five, though small ones can be far off."}, "notes": ["The gradients are for atoms at rest. Vzz is the tensor's principal value of largest size. A coupling is the size of eQVzz/h, for the isotope's tabulated quadrupole moment Q (Stone, IAEA, INDC(NDS)-0833, 2021, and for Bi arXiv:2503.19488). A site's number counts its element's sites in the structure's order. The gradients are calculated with harder PAW data than usual, which can change the gradients at elements other than Bi by about a tenth.", "Spin–orbit coupling is left out, which can move the gradients at and beside Bi. In our tests it moved some heavy elements' by next to nothing, and Bi's in Bi₂Se₃ by over half.", "The gradient at Pd is what is left of large parts that cancel. In our repeats of gradients over 0.3 × 10²¹ V/m² that passed our other checks, our DFT code's and VASP's sizes differed by over a quarter at 3 of 36 sites of Pd and 12 of 55 of Pt."], "caution": "Some of these results are doubtful; see the notes after them.", "structure": {"cell": {"a": 4.942, "c": 11.525}, "sites": [["Ba", "2g", 0, 0.5, 0.2361], ["Pd", "1a", 0, 0, 0], ["Ag", "1b", 0.5, 0.5, 0], ["Ag", "2g", 0, 0.5, 0.6371], ["Bi", "1c", 0.5, 0.5, 0.5], ["Bi", "1d", 0, 0, 0.5], ["Bi", "2g", 0, 0.5, 0.8791]], "relaxed_in": "r²SCAN+rVV10", "starting_structure": "a calculated one from the Alexandria database"}, "values": {"sites": {"Ba": {"Vzz_1e21_V_per_m2": -1.26, "asymmetry": 0.11, "isotope": "137Ba", "quadrupole_coupling_size_MHz": 7.2, "highest_NQR_line_MHz": 3.61}, "Pd": {"Vzz_1e21_V_per_m2": 0.66, "asymmetry": 0.0, "isotope": "105Pd", "quadrupole_coupling_size_MHz": 10.5, "highest_NQR_line_MHz": 3.16}, "Ag1": {"Vzz_1e21_V_per_m2": 0.66, "asymmetry": 0.0}, "Ag2": {"Vzz_1e21_V_per_m2": -3.13, "asymmetry": 0.07}, "Bi1": {"Vzz_1e21_V_per_m2": -60.1, "asymmetry": 0.0, "Vzz_axis": "along c", "isotope": "209Bi", "quadrupole_coupling_size_MHz": 614, "highest_NQR_line_MHz": 102}, "Bi2": {"Vzz_1e21_V_per_m2": -56.9, "asymmetry": 0.0, "Vzz_axis": "along c", "isotope": "209Bi", "quadrupole_coupling_size_MHz": 580, "highest_NQR_line_MHz": 96.7}, "Bi3": {"Vzz_1e21_V_per_m2": 6.9, "asymmetry": 0.61, "Vzz_axis": "along c (towards a neighbouring Ag)", "isotope": "209Bi", "quadrupole_coupling_size_MHz": 70.4, "highest_NQR_line_MHz": 11.4}}}, "ground_state": {"method": "r²SCAN+rVV10", "program": "our DFT code", "energy_above_hull_meV_per_atom": 53, "magnetic_order": "none"}, "notes_on_the_results": {"notes": ["At Bi3, a coarser mesh of k-points changes the gradient by 7%.", "By Löwdin's projections, Bi1's p orbital along the axis of Vzz holds 1.38 electrons, and the two across it 1.07 each on average; Bi2's p orbital along the axis of Vzz holds 1.37 electrons, and the two across it 1.07 each on average; Bi3's p orbital along the axis of Vzz holds 1.23 electrons, and the two across it 1.25 each on average. These counts move charge from anions to cations, so they compare only between sites with like neighbours, and to about 0.03 electron. In our tests such counts followed large changes of a gradient, but not always those of about 10%.", "At Ba, Pd, Ag1 and Ag2, a coarser mesh of k-points may change the gradient by up to a quarter, or by 0.04 × 10²¹ V/m² where it is small.", "The remaining notes are on the crystal's structure and ground state.", "Spin–orbit coupling takes the ground state's density of states at the Fermi level from 0.44 to 0.32 per eV per atom."]}, "run_times": {"this_property": ["Our DFT code, r²SCAN+rVV10 single point with electric field gradients, 2 runs (10 atoms, 800 eV cutoff): 52 s (648 k-points) and 1.7 min (1,440 k-points) on 16 vCPUs (AMD EPYC).", "Our DFT code, r²SCAN+rVV10 single point (10 atoms, 294 k-points): 62 s on 4 vCPUs (Intel Xeon).", "Together these used 45 vCPU-minutes."]}}